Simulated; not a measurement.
{"subject": "A step of wet etching: the Hf–O bond of Hf(OH)F₂–OHf(OH)₃, attacked in water by H₃O⁺ (hydrolysis), with 3 further water molecules", "context": "The cluster is a free molecule that stands for one site of HfO₂, with no lattice to hold it. A metal starts with at most four neighbours here, fewer than it has in many solids, and so may react far more easily than its film. Its levels include its uptake of water, which is taken to be fast, so they aren't like for like with a nonmetal's. It can take up only the case's own few waters, which it shares with any second metal, so it may still have too few. The etchant is met in acid baths. Clusters and etchants are crossed systematically, so this needn't be a workable etch, and one step's rate isn't a film's etch rate.", "cluster_smiles": "[OH][Hf]([OH])([OH])[O:2][Hf:1]([OH])([F])[F]", "etchant_smiles": "[OH3+:3]", "numbered_atoms": "1 is the centre, 2 leaves it, and 3 or an atom like it attacks. Protons on N, O, S and halogens are free to move, so the names are of the starting forms.", "total_charge": 1, "method": {"search": "A learned potential (OrbMol-v2), with a correction for the solvent that we fitted to DFT, searched at random for the complexes, intermediates and saddles, with protons passing directly or by way of the other molecules. It kept only paths on which the named etchant breaks the named bond, though a water may bind the centre too, and which leave the cluster's other bonds whole. So an attack by another of the molecules, on another bond or on a capping group may be faster. It also left out structures with a further bridge to a metal, which can be much lower. Most of that search ran on a quicker network that we taught to copy the potential, which then refined the lowest. A second search tried more of the waters on each metal, and other ways of sharing them and their protons, at the minima and saddles of the likelier paths, and a third did so again at those that then seemed to decide the barrier. DFT converged those that seemed clearly lower, and ωB97M-V chose among them. B3LYP-D4 binds each of a metal's ligands about 10 kJ/mol more weakly than ωB97M-V. That, and its liking for H₃O⁺, were then allowed for in choosing those forms, the paths and the side wells. All structures are closed shells, so no path by way of radicals, or of the solid's own electrons and holes, was searched.", "structures_and_vibrations": "B3LYP-D4 in PySCF, in a C-PCM continuum of water with SMD's radii (but at least 2 Å for metals), then converged the lowest candidates, followed each saddle downhill to both its ends by relaxations in short steps, and gave the vibrations, by differences of its forces. Its basis is def2-SVP on H to F, and def2-TZVP on heavier atoms without the main groups' f functions, with diffuse functions on N, chalcogens and halogens. Every structure, vibration and energy here is from DFT or beyond. ", "energies": "Final energies are single points by PySCF, in the def2-TZVPD basis with density fitting, in SMD's continuum of water at 25 °C, with SMD18's radii for Br and I and at least 2 Å for each metal. Elements past Kr have def2's scalar-relativistic core potentials, and there is no other relativity, no spin–orbit coupling and no counterpoise correction. The second continuum is C-PCM, with 1.2 times the van der Waals radii (1.32 Å for H, and at least 2.4 Å for metals) and no surface tensions. The values in a vacuum are on the same structures. There most ions with two or more negative charges don't bind their last electrons, which only the basis holds in. CCSD(T) is a composite estimate of its basis limit in a vacuum, with ωB97M-V's solvation energy added: Hartree–Fock in quadruple zeta, MP2's correlation extrapolated from triple and quadruple zeta (both by PySCF), and Psi4's DLPNO-CCSD(T) less its local MP2 in triple zeta, with its normal cut-offs, but for a tight one on pairs and looser ones on triples. The bases are jun-cc-pV(n+d)Z for H, B to F and Al to Cl, cc-pwCVnZ for the d block, and aug-cc-pwCVnZ less its highest diffuse shell for the heavier p block, with core potentials from Cu on. The d block's outer cores and the heavier p block's d shells are correlated, and other cores are frozen. On 14 small reactions of ours, the local approximation was 0.014 eV (0.6% of their mean size) from canonical CCSD(T) on average, and at most 0.04 eV (3%), and bound every complex a little too weakly. ωB97M-V was repeated in def2-QZVPPD, as a check of the basis. Psi4 repeated ωB97M-V as a second code, with PCMSolver's IEF-PCM on the same spheres, in the median of five tilings. It began from PySCF's orbitals in a small basis, and took from PySCF SMD's surface tensions and any core potentials' integrals.", "charges_and_bond_orders": "Charges, Wiberg's bond orders (both in intrinsic atomic orbitals) and frontier levels are ωB97M-V's in SMD. Atoms are numbered by their lines in that point's own structure, and angles are in degrees.", "free_energies": "A free energy adds to each method's energy the zero-point and thermal terms of a rigid rotor and harmonic oscillator, with Grimme's free-rotor entropy for soft modes, at 1 mol/L. Each state is the lowest arrangement that was found for it, with no symmetry number or entropy of conformers, so values are for one bond. Changes of conformer and of hydrogen bonds, the moves of protons away from an intermediate's centre or within the reactants' and products' complexes, and a metal's uptake of water are all taken to be fast.", "barriers_and_rates": "The barrier is the largest rise in free energy along the path, from the separate reactants, their complex, or any intermediate that is reached before that rise's top. B3LYP-D4, with estimated thermal terms, judges which minima off the path are so reached. But where such a minimum seemed deep enough to raise the barrier, and its way in lay within about 30 kJ/mol of that top, ωB97M-V at 25 °C settles it for all methods. Every method's barrier is along the path that is lowest by ωB97M-V, which needn't be its own lowest. Rates are Eyring's, with no tunnelling or recrossing. The continuum is that of pure water at 25 °C at every temperature, which is a rough stand-in for a hot or concentrated bath, and its own entropy is counted in the energy. Bringing molecules together costs a gas's entropy here, so a barrier from the separate reactants probably grows too fast with temperature, by roughly 15 kJ/mol in 100 K, and these rates give no reliable activation energy."}, "known_errors": "These calculations missed their check against measurements, in every method. On 31 measured rates of molecules in water, ωB97M-V's barriers are 13 kJ/mol (17%) off on average, which is over a hundredfold in rate. It orders 49 of 53 clearly different pairs of molecules' rates rightly, but its differences are about as far off as the measured ones are large. Against 19 etch rates of Si, Ge and their compounds, each taken as one site's barrier, it's 27 kJ/mol (30%) off, and orders only 16 of 21 clear pairs rightly, so it doesn't predict selectivities. Its 22 activation energies are 30 kJ/mol (51%) too low on average. No molecule tested an oxidation, fluoride's attack on Si, or any bond of Si or Ge but Si–O, and nothing tested HfO₂, ZrO₂, a low-k film or any III–V compound but AlN. For metals, ωB97M-V's barriers are 15 kJ/mol (29%) too low on average for eight exchanges on dissolved Al and Ga. Against nine etch rates of metals' oxides they are 44 (54%) too low, and order only 8 of 14 clear pairs rightly. Water's own path also runs in such a bath, so a barrier above water's doesn't mean that this etchant slows the step. In our own tests, three new searches in place of the one, with an earlier and less thorough way of following them up, moved 102 barriers by 4 kJ/mol (6%) on average, 13 of them by over 10, and by at most 26. Converging and vibrating the structures again in a triple-zeta basis on every atom moved 21 smaller cases' barriers by 1.2 kJ/mol (1.4%) on average, and by at most 4. The forces leave out the grid's response. Adding it, on a finer grid, moved 34 structures' free energies by 0.3 kJ/mol on average (0.4% of a typical barrier), and by at most 3.", "separate_reactants": {"about": "The zero of every level is the cluster alone at 1 mol/L, and the etchant together with its waters at 1 mol/L, each in the continuum. Its metal has taken up no more water there, so the other levels include any that it then binds.", "cluster": {"centre": "Hf6", "centre's_charge": 1.98, "centre's_neighbours": [{"atoms": "Hf6–O5", "group": "O(Hf), which leaves", "length_ang": 1.943, "bond_order": 0.97, "charge": -0.85, "hydrogen_bonds_accepted": 0}, {"atoms": "Hf6–O7", "group": "OH", "length_ang": 1.971, "bond_order": 0.9, "charge": -0.88, "hydrogen_bonds_accepted": 0, "angle_from_the_leaving_atom": 102}, {"atoms": "Hf6–F8", "group": "F", "length_ang": 1.971, "bond_order": 0.71, "charge": -0.57, "hydrogen_bonds_accepted": 0, "angle_from_the_leaving_atom": 109}, {"atoms": "Hf6–F9", "group": "F", "length_ang": 1.972, "bond_order": 0.71, "charge": -0.57, "hydrogen_bonds_accepted": 0, "angle_from_the_leaving_atom": 110}], "highest_filled_eV": -11.119, "lowest_empty_eV": 0.502, "imaginary_modes_counted_as_real_per_cm": ["1i"]}, "etchant_with_its_waters": {"molecules": "H₃O⁺ + 3 H₂O", "highest_filled_eV": -12.24, "imaginary_modes_counted_as_real_per_cm": ["30i"]}}, "mechanism": "hydrolysis, in which the metal's uptake of water isn't counted as a step of its own", "lowest_path_found": [{"point": "the reactants' complex", "molecules": "Hf₂H₁₃O₉F₂⁺", "free_energy_at_25_C_kJ_per_mol": {"ωB97M-V": -150.5, "PBE0-D3(BJ)": -116.3, "r²SCAN-D4": -134.4, "LC-ωPBE-D3(BJ)": -144.2, "ωB97M-V in C-PCM": -192.5}, "energy_without_thermal_terms_by_ωB97M-V_kJ_per_mol": -219.8, "centre": "Hf6", "centre's_charge": 1.83, "centre's_neighbours": [{"atoms": "Hf6–O5", "group": "OH(Hf), which leaves", "length_ang": 2.168, "bond_order": 0.47, "charge": -0.81, "hydrogen_bonds_accepted": 0}, {"atoms": "Hf6–O7", "group": "OH₂", "length_ang": 2.244, "bond_order": 0.37, "charge": -0.72, "hydrogen_bonds_accepted": 0, "angle_from_the_leaving_atom": 82}, {"atoms": "Hf6–F8", "group": "F", "length_ang": 1.994, "bond_order": 0.68, "charge": -0.58, "hydrogen_bonds_accepted": 0, "angle_from_the_leaving_atom": 163}, {"atoms": "Hf6–F9", "group": "F", "length_ang": 1.983, "bond_order": 0.7, "charge": -0.57, "hydrogen_bonds_accepted": 0, "angle_from_the_leaving_atom": 91}, {"atoms": "Hf6–O11", "group": "OH", "length_ang": 1.981, "bond_order": 0.9, "charge": -0.84, "hydrogen_bonds_accepted": 0, "angle_from_the_leaving_atom": 96}, {"atoms": "Hf6–O13", "group": "OH₂", "length_ang": 2.25, "bond_order": 0.36, "charge": -0.73, "hydrogen_bonds_accepted": 0, "angle_from_the_leaving_atom": 85}]}, {"point": "saddle 1", "what": "Between the two ends of its descents, Hf6–O5 breaks.", "unstable_mode_per_cm": "84i", "that_mode_mostly_changes": ["O5–Hf6"], "free_energy_at_25_C_kJ_per_mol": {"ωB97M-V": -80.8, "PBE0-D3(BJ)": -53.5, "r²SCAN-D4": -70.0, "LC-ωPBE-D3(BJ)": -75.0, "ωB97M-V in C-PCM": -118.8}, "energy_without_thermal_terms_by_ωB97M-V_kJ_per_mol": -149.6, "centre": "Hf6", "centre's_charge": 1.9, "centre's_neighbours": [{"atoms": "Hf6–O5", "group": "OH(Hf), which leaves", "length_ang": 3.283, "bond_order": 0.05, "charge": -0.84, "hydrogen_bonds_accepted": 0}, {"atoms": "Hf6–O7", "group": "OH", "length_ang": 1.969, "bond_order": 0.93, "charge": -0.84, "hydrogen_bonds_accepted": 0, "angle_from_the_leaving_atom": 175}, {"atoms": "Hf6–F8", "group": "F", "length_ang": 1.994, "bond_order": 0.65, "charge": -0.58, "hydrogen_bonds_accepted": 1, "angle_from_the_leaving_atom": 60}, {"atoms": "Hf6–F9", "group": "F", "length_ang": 1.986, "bond_order": 0.69, "charge": -0.58, "hydrogen_bonds_accepted": 0, "angle_from_the_leaving_atom": 85}, {"atoms": "Hf6–O11", "group": "OH₂", "length_ang": 2.224, "bond_order": 0.39, "charge": -0.72, "hydrogen_bonds_accepted": 0, "angle_from_the_leaving_atom": 82}, {"atoms": "Hf6–O13", "group": "OH", "length_ang": 2.044, "bond_order": 0.7, "charge": -0.84, "hydrogen_bonds_accepted": 1, "angle_from_the_leaving_atom": 75}]}, {"point": "the products' complex", "molecules": "HfH₇O₄F₂⁺ + HfH₆O₅", "free_energy_at_25_C_kJ_per_mol": {"ωB97M-V": -106.6, "PBE0-D3(BJ)": -84.6, "r²SCAN-D4": -99.0, "LC-ωPBE-D3(BJ)": -104.0, "ωB97M-V in C-PCM": -145.3}, "energy_without_thermal_terms_by_ωB97M-V_kJ_per_mol": -170.0, "centre": "Hf6", "centre's_charge": 1.83, "centre's_neighbours": [{"atoms": "Hf6–O5", "group": "OH(Hf), which leaves", "length_ang": 6.764, "bond_order": 0, "charge": -0.85, "hydrogen_bonds_accepted": 0}, {"atoms": "Hf6–O7", "group": "OH", "length_ang": 1.966, "bond_order": 0.94, "charge": -0.83, "hydrogen_bonds_accepted": 0}, {"atoms": "Hf6–F8", "group": "F", "length_ang": 1.983, "bond_order": 0.69, "charge": -0.57, "hydrogen_bonds_accepted": 0}, {"atoms": "Hf6–F9", "group": "F", "length_ang": 1.983, "bond_order": 0.7, "charge": -0.57, "hydrogen_bonds_accepted": 0}, {"atoms": "Hf6–O11", "group": "OH₂", "length_ang": 2.218, "bond_order": 0.4, "charge": -0.71, "hydrogen_bonds_accepted": 0}, {"atoms": "Hf6–O12", "group": "OH₂", "length_ang": 2.218, "bond_order": 0.4, "charge": -0.72, "hydrogen_bonds_accepted": 0}, {"atoms": "Hf6–O13", "group": "OH₂", "length_ang": 2.233, "bond_order": 0.39, "charge": -0.71, "hydrogen_bonds_accepted": 0}], "imaginary_modes_counted_as_real_per_cm": ["46i"]}], "barrier": {"at_25_C_kJ_per_mol": {"ωB97M-V": 69.7, "PBE0-D3(BJ)": 62.8, "r²SCAN-D4": 64.4, "LC-ωPBE-D3(BJ)": 69.2, "ωB97M-V in C-PCM": 73.7}, "range_over_the_methods_kJ_per_mol": 10.9, "that_range_as_percent_of_ωB97M-V's_barrier": 16, "by_ωB97M-V_it_runs": "from the reactants' complex to saddle 1", "its_parts_by_ωB97M-V_kJ_per_mol": {"energy_in_a_vacuum": 55.9, "the_continuum": 14.2, "zero_point_energy": -2.0, "thermal_enthalpy": -2.4, "minus_T_times_entropy": 4.0}, "the_same_rise_by_the_structures'_B3LYP-D4_kJ_per_mol": 57.8, "the_same_rise_in_repeats_kJ_per_mol": {"ωB97M-V/def2-QZVPPD": 69.5, "ωB97M-V by Psi4": 70.2}}, "rates": [{"celsius": 25, "barrier_by_ωB97M-V_kJ_per_mol": 69.7, "log10_of_the_rate_per_second_with_1_mol_per_L_of_etchant": {"ωB97M-V": 0.6, "PBE0-D3(BJ)": 1.8, "r²SCAN-D4": 1.5, "LC-ωPBE-D3(BJ)": 0.7, "ωB97M-V in C-PCM": -0.1}}, {"celsius": 80, "barrier_by_ωB97M-V_kJ_per_mol": 70.4, "log10_of_the_rate_per_second_with_1_mol_per_L_of_etchant": {"ωB97M-V": 2.4, "PBE0-D3(BJ)": 3.5, "r²SCAN-D4": 3.2, "LC-ωPBE-D3(BJ)": 2.5, "ωB97M-V in C-PCM": 1.9}}, {"celsius": 160, "barrier_by_ωB97M-V_kJ_per_mol": 71.6, "log10_of_the_rate_per_second_with_1_mol_per_L_of_etchant": {"ωB97M-V": 4.3, "PBE0-D3(BJ)": 5.2, "r²SCAN-D4": 5.0, "LC-ωPBE-D3(BJ)": 4.4, "ωB97M-V in C-PCM": 3.8}}], "net_reaction": {"about": "That bond's reaction with the neutral reagent, between separate molecules in the continuum with no explicit water, each at 1 mol/L but for water, which is pure. Against eight measured equilibria, ωB97M-V's net reactions are 28 kJ/mol (109%) too favourable for the four in which HF replaces a borate's OH, and 6 (47%) off on average for the rest.", "smiles": "O + [OH][Hf]([OH])([OH])[O][Hf]([OH])([F])[F] >> [OH][Hf]([OH])([F])[F] + [OH][Hf]([OH])([OH])[OH]", "free_energy_at_25_C_kJ_per_mol": {"ωB97M-V": 4.8, "PBE0-D3(BJ)": 6.9, "r²SCAN-D4": 7.0, "LC-ωPBE-D3(BJ)": 3.9, "CCSD(T)": 12.1, "ωB97M-V in C-PCM": -0.6}, "energy_without_thermal_terms_by_ωB97M-V_kJ_per_mol": 40.9}, "starts_in_the_search": 12570, "series": ["M(OH)F₂–OM(OH)₃, in which what changes is the element M", "Hf(OH)F₂–OHf(OH)₃ with each etchant"], "structures_ang": {"the separate cluster": ["O 1.683 0.067 -0.685", "Hf -0.242 -0.059 -1.223", "O -0.786 1.502 -2.319", "O -0.652 -1.761 -2.159", "O -1.192 -0.038 0.526", "Hf -0.588 0.004 2.372", "O 1.368 0.144 2.162", "F -1.040 -1.706 3.243", "F -1.284 1.608 3.284", "H 2.404 -0.442 -1.083", "H -0.493 2.421 -2.253", "H -0.869 -1.860 -3.098", "H 1.692 0.121 1.233"], "the reactants' complex": ["O 0.151 1.963 -0.730", "Hf 0.310 0.083 -1.468", "O -1.924 0.001 -2.023", "O 0.589 0.403 -3.389", "O -0.515 -0.713 0.362", "Hf -0.153 -0.312 2.462", "O 1.975 -0.280 1.752", "F 0.690 0.227 4.186", "F -0.113 -2.256 2.853", "O 2.222 -0.195 -0.814", "O -2.049 -0.043 2.968", "O 0.247 -2.146 -2.042", "O -0.059 1.848 1.837", "H 0.368 2.788 -1.186", "H -2.222 0.480 -2.814", "H 0.310 0.248 -4.298", "H 2.627 0.286 2.193", "H -0.769 2.423 2.162", "H 2.172 -0.258 0.753", "H 2.815 -0.857 -1.197", "H -0.077 -2.405 -2.920", "H -2.668 0.696 3.018", "H -2.594 0.154 -1.336", "H -0.101 -2.800 -1.413", "H 0.018 2.001 0.834", "H -1.252 -1.334 0.248"], "saddle 1": ["O 1.838 -0.343 -2.661", "Hf -0.194 -0.054 -1.549", "O 1.200 1.083 -0.239", "O -1.201 -0.761 -3.062", "O -1.640 0.570 -0.319", "Hf -0.959 0.019 2.845", "O -0.509 -0.483 4.696", "F -2.377 -1.049 1.936", "F -2.275 1.459 3.210", "O -0.051 1.924 -2.670", "O 0.346 -1.548 1.958", "O 0.275 -1.783 -0.590", "O 0.480 1.322 2.205", "H 2.222 -1.235 -2.640", "H 2.162 0.992 -0.313", "H -1.566 -1.000 -3.919", "H -0.992 -1.120 5.243", "H 0.412 2.256 2.453", "H 0.640 2.574 -2.459", "H -0.198 1.965 -3.629", "H 1.909 -0.039 -3.581", "H 0.336 -1.695 0.944", "H 1.274 -1.575 2.241", "H 0.197 -2.673 -0.961", "H 0.956 1.200 0.748", "H -2.286 -0.006 0.117"], "the products' complex": ["O -1.331 1.498 -0.044", "Hf 0.447 1.832 0.885", "O 1.137 0.121 1.705", "O 1.516 1.572 -0.821", "O 1.173 3.585 1.476", "Hf -0.110 -2.282 -1.637", "O -1.628 -3.471 -1.250", "F 1.326 -3.648 -1.605", "F -0.268 -2.267 -3.613", "O -0.936 2.119 2.710", "O -0.054 -1.877 0.543", "O -1.260 -0.390 -1.778", "O 1.631 -0.886 -1.593", "H -2.193 1.680 0.357", "H 1.397 0.005 2.631", "H 1.643 2.228 -1.522", "H -2.104 -3.965 -0.572", "H 1.589 0.096 -1.320", "H -0.556 2.440 3.544", "H -1.567 1.419 2.945", "H 0.439 -1.132 1.023", "H -0.796 -2.151 1.103", "H -1.410 0.022 -2.643", "H -1.317 0.349 -1.074", "H 2.516 -1.212 -1.367", "H 0.716 4.316 1.915"]}, "run_times": ["search by a learned potential (OrbMol-v2) plus a model of solvation (26 atoms): 617 s on 32 vCPUs (AMD EPYC).", "convergence of saddles, with the descents to their ends, by B3LYP-D4 in C-PCM water, in PySCF, 2 runs (26 atoms): 581 to 1,638 s each on 16 vCPUs (AMD EPYC, Intel Xeon).", "relaxation of the lowest candidates by B3LYP-D4 in C-PCM water, in PySCF, 3 runs (26 atoms): 449 to 708 s each on 16 vCPUs (AMD EPYC, Intel Xeon).", "search by a learned potential (OrbMol-v2) plus a model of solvation, 5 runs (13 to 26 atoms): 116 to 813 s each on 16 vCPUs (AMD EPYC, Intel Xeon).", "vibrations by B3LYP-D4 in C-PCM water, in PySCF, 3 runs (26 atoms): 855 to 933 s each on 32 vCPUs (AMD EPYC, Intel Xeon).", "def2-TZVPD single points in PySCF, in four functionals in SMD water, and in ωB97M-V also in C-PCM and a vacuum, 5 runs (26 atoms): 720 to 1,068 s each on 8 vCPUs (AMD EPYC, Intel Xeon).", "relaxation of the lowest candidates by B3LYP-D4 in C-PCM water, in PySCF (13 atoms): 387 s on 8 vCPUs (AMD EPYC).", "vibrations by B3LYP-D4 in C-PCM water, in PySCF (13 atoms): 261 s on 16 vCPUs (AMD EPYC).", "relaxation of the lowest candidates by B3LYP-D4 in C-PCM water, in PySCF, 4 runs (3 to 13 atoms): 17 to 189 s each on 4 vCPUs (AMD EPYC).", "vibrations by B3LYP-D4 in C-PCM water, in PySCF, 4 runs (3 to 13 atoms): 7 to 174 s each on 4 vCPUs (AMD EPYC, Intel Xeon).", "search by a learned potential (OrbMol-v2) plus a model of solvation, 3 runs (3 to 9 atoms): 10 to 290 s each on 4 vCPUs (AMD EPYC).", "ωB97M-V/def2-QZVPPD single point in SMD water, in PySCF, 3 runs (26 atoms): 366 to 578 s each on 16 vCPUs (AMD EPYC).", "def2-TZVPD single points in PySCF, in four functionals in SMD water, and in ωB97M-V also in C-PCM and a vacuum, 5 runs (3 to 13 atoms): 18 to 472 s each on 4 vCPUs (AMD EPYC).", "ωB97M-V/def2-QZVPPD single point in SMD water, in PySCF (13 atoms): 221 s on 8 vCPUs (AMD EPYC).", "ωB97M-V/def2-QZVPPD single point in SMD water, in PySCF (13 atoms): 79 s on 4 vCPUs (Intel Xeon)."]}